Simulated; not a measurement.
{"formula": "SrMgPt4", "space_group": "F-43m", "property": "relaxed structure and formation energy", "method": {"name": "r²SCAN", "program": "our DFT code", "known_error": "On alloys and other crystals with few anions or none in our tests, it missed measured formation enthalpies by 0.05 eV per atom and volumes by 1.5% on average. Its competing phases and elements may have used any of our builds. Put on one zero, their energies agreed within 0.13 meV per atom in nine of ten, but about one magnetic run in fifty ended in another state."}, "notes": ["A learned potential took the relaxation's first steps, and DFT finished it. No distortion of lower symmetry was looked for, except any that an order of spins or orbitals brings, so the crystal may be unstable against one.", "The values with spin–orbit coupling rest on a further run, with no atom moved. All the others leave it out. In our tests on six compounds, our DFT code and VASP differed by 0.01 eV per atom on average in the coupling's effect on the formation energy.", "The hull is built from a list of measured and predicted phases of these elements, in the same method. Most of those were relaxed by a learned potential and then loosely by DFT, which in a few left the potential's cell as it was.", "In our tests the cohesive energies of 22 transition metals missed by 0.4 eV per atom on average, and a compound carries its elements' errors in proportion.", "The states at the Fermi level are averaged over about 0.1 eV.", "The formation energy is relative to fcc Sr (ferromagnetic in r²SCAN, unlike the real metal; the moments lower that metal by about 8 meV per Sr atom), hcp Mg and fcc Pt.", "Our list of phases has no other structure of this formula, so none was compared."], "caution": "Some of these results are doubtful; see the notes after them.", "structure": {"cell": {"a": 7.64}, "sites": [["Sr", "4a", 0, 0, 0], ["Mg", "4c", 0.25, 0.25, 0.25], ["Pt", "16e", 0.6244, 0.6244, 0.6244]], "relaxed_in": "r²SCAN", "before_relaxation": {"source": "a calculated one from the Alexandria database", "space_group": "F-43m", "cell": {"a": 7.702}, "sites": [["Sr", "4a", 0, 0, 0], ["Mg", "4c", 0.25, 0.25, 0.25], ["Pt", "16e", 0.6245, 0.6245, 0.6245]]}}, "values": {"formation_energy_eV_per_atom": -0.748, "energy_above_hull_meV_per_atom": 86, "cohesive_energy_eV_per_atom": 5.12, "band_gap_eV": 0.0, "states_at_fermi_level_per_eV_per_atom": 1.11, "unenhanced_sommerfeld_coefficient_mJ_per_K2_per_mol_of_atoms": 2.61, "density_g_per_cm3": 13.29, "volume_Å3_per_atom": 18.58, "magnetic_order": "none", "formation_energy_with_spin_orbit_eV_per_atom": -0.728, "band_gap_with_spin_orbit_eV": 0.0, "states_at_fermi_level_with_spin_orbit_per_eV_per_atom": 0.95, "dimensions_of_bonding": 3, "is_polar": false, "nearest_neighbours_Å": {"Pt–Pt": 2.69, "Mg–Pt": 3.17, "Sr–Pt": 3.17}, "neighbours": {"Sr": "12 Pt at 3.17 Å and 4 Mg at 3.31 Å", "Mg": "12 Pt at 3.17 Å and 4 Sr at 3.31 Å", "Pt": "6 Pt (3 at 2.69 and 3 at 2.71 Å), 3 Mg at 3.17 Å and 3 Sr at 3.17 Å [icosahedron]"}, "lowest_mixture_of_other_formulas": [{"formula": "SrPt2", "space_group": "Fd-3m", "share_of_atoms": 0.5, "formation_energy_eV_per_atom": -0.946, "structure_is_from": "the Materials Project"}, {"formula": "MgPt3", "space_group": "Pm-3m", "share_of_atoms": 0.333, "formation_energy_eV_per_atom": -0.625, "structure_is_from": "the Materials Project"}, {"formula": "MgPt", "space_group": "P4/mmm", "share_of_atoms": 0.167, "formation_energy_eV_per_atom": -0.912, "structure_is_by_analogy": true}], "energy_above_that_mixture_meV_per_atom": 86}, "notes_on_the_results": {"notes": ["No lower state came from starting with parallel or opposed spins. The first, coarse run had moments, which died in the relaxation.", "Spin–orbit coupling's change in the states at the Fermi level is so large that it may come from a sharp peak in the density of states, and is then unreliable."]}, "run_times": {"relaxation_and_ground_state": ["The learned potential PET-MAD, first guess at the structure, which DFT may not use (6 atoms): 10 s on 4 vCPUs (Intel Xeon).", "Our DFT code, r²SCAN single point, 11 runs: from 5 s (6 atoms, 7×7×7 k-mesh, light settings) to 29 s (12 atoms, 216 k-points, spin-polarised, light settings) on 4 vCPUs (Intel Xeon), summing to 2.3 min.", "Our DFT code, r²SCAN single point, 2 runs (12 atoms, spin-polarised, light settings): 9 s (256 k-points) and 11 s (216 k-points) on 16 vCPUs (Intel Xeon).", "Our DFT code, r²SCAN relaxation, 2 runs (6 atoms, 7×7×7 k-mesh, spin-polarised, 4 steps): 14 to 15 s each on 4 vCPUs (Intel Xeon).", "Our DFT code, r²SCAN single point with band energies (6 atoms, 432 k-points, bands at 72 k-points): 13 s on 4 vCPUs (Intel Xeon).", "Our DFT code, r²SCAN single point with density of states (6 atoms, 6×6×6 k-mesh, 12×12×12 k-mesh for the density of states): 13 s on 4 vCPUs (Intel Xeon).", "Our DFT code, r²SCAN+SOC single point with density of states (6 atoms, 6×6×6 k-mesh, 12×12×12 k-mesh for the density of states): 9 s on 16 vCPUs (AMD EPYC).", "Together these used 21 vCPU-minutes."]}}